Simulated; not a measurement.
{"material": "amorphous SiO₂/largely crystalline HfO₂ with an oxide layer of 50% Mg and 50% Rb", "family": "dipole layers between amorphous silica and largely crystalline hafnia", "design": {"dopant": "Rb", "codopant": "Mg", "share": 50}, "added_cations_1e14_per_cm2": {"Mg": 3.63, "Rb": 3.63}, "method": "Learned potentials made this structure. NEP89 quenched the two films, and PET-MAD relaxed them, and then, with every mass set to 25 u, melted the middle of the stack at 5000 K, held it at 3200 K for 4.5 ps, cooled it to 1400 K in 9 ps and then to 100 K, and relaxed it. r²SCAN at 500 eV (PAW, Γ point, dipole correction) then relaxed it for up to 12 steps, towards 0.12 eV/Å. Atoms tagged 0 stayed where the potentials put them, and those tagged 2 moved as one body. The undoped stacks' and crystalline oxides' values were calculated beforehand in the DFT code, with the same PAW files. A threshold shift is the vacuum step of a blank, which is the same stack with a layer of HfO₂, less this stack's.", "check_against_measurements": "This method missed its check: for six elements, differences between mean shifts were 0.32 V off, where 0.25 was allowed and predicting no change gives 0.44. That supports a large change's direction, and not its size. The other quantities are unchecked. No measured shift was compared for Rb.", "limits": "There is no silicon channel, gate metal or fixed charge, and the layer was put at the interface by hand. The potentials have no explicit long-range electrostatics. PET-MAD's energies favour large dipoles more than r²SCAN's do, so it probably exaggerates differences between layers. The slab's free faces can set its gap. The melt's height is fixed by an assumed volume for each oxide, which the added thickness mostly repeats.", "note": "This is one small glass. Its step scatters from glass to glass by 0.6 to 1.2 V, depending on the layer, so only the mean of many is a prediction. A state's shares are as the DFT code divides it among the atoms, and another division would give other shares.", "zero_of_the_shifts": "The blank only adds HfO₂ to HfO₂, which should shift nothing, yet its vacuum step lies 0.26 ± 0.05 V from that of the stack with no layer, for an unknown cause. So the zero of these shifts is unsure by about that much, and those from the blank were mostly more negative than the measured ones.", "threshold_shift_of_all_cells_V": {"mean": -1.329, "standard_error": 0.092, "cells": 126, "mean_from_the_stack_with_no_layer": -1.071}, "r2SCAN": {"vacuum_step_hafnia_less_silica_eV": 0.317, "slab_gap_eV": 2.885, "highest_filled_state_shares": {"Si": 0.0, "O": 0.95, "Hf": 0.03, "Mg": 0.02, "Rb": 0.0}, "lowest_empty_state_shares": {"Si": 0.29, "O": 0.62, "Hf": 0.0, "Mg": 0.01, "Rb": 0.07}, "threshold_shift_V": -1.917, "largest_force_left_eV_per_angstrom": 0.096, "dopants": {"Mg": {"effective_coordination_number": 3.91, "oxygen_bond_angstrom": 1.986, "share_of_its_oxygens_on_Si": 0.31, "share_of_its_oxygens_on_Hf": 0.69}, "Rb": {"effective_coordination_number": 4.16, "oxygen_bond_angstrom": 2.86, "share_of_its_oxygens_on_Si": 0.5, "share_of_its_oxygens_on_Hf": 0.5}}, "Si_O_Si_bridges": 46, "oxygens_on_one_Si": 4, "O_O_bonds": 0}, "structure_from_the_learned_potentials": {"cell_angstrom": [10.5, 10.5, 29.0], "elements": "Si Si Si Si O Si O O O O O O O O Si O Si O O O O Si Si O Si O Si Si O Si O Si O O Si O O Si Si O Si O O O Si O Si O O O O O O O O Si O O O Si O O O O O O Si O O O Si O O O O Hf Hf Hf O O Hf O Hf O Hf O O Hf O O Hf Hf O O Hf Hf O O Hf Hf O O O O Hf O O Hf O Hf O O Hf O O O O O O O Hf O O O O Hf Hf O O O O O Hf Hf O O O O O O O O Hf Hf Mg Mg Rb O Mg Rb O Rb O O Rb O O Mg", "tags": "10110101010010101001100110010000001010010001110011011111001011010101111012222222211112211112212111111122111221212121221211121121221112221212222211111111111111", "positions_angstrom": [[5.18, 9.805, 12.139], [0.029, 0.477, 6.445], [7.594, 2.642, 11.034], [2.105, 2.243, 10.241], [0.359, 4.674, 5.806], [10.356, 3.733, 11.399], [9.82, 3.483, 7.828], [7.756, 1.193, 11.77], [0.684, 6.24, 8.015], [6.741, 9.246, 11.814], [0.181, 1.954, 5.793], [3.672, 9.9, 8.097], [10.152, 7.494, 10.339], [10.15, 7.222, 5.816], [4.787, 3.74, 9.762], [7.643, 7.976, 5.894], [10.316, 6.15, 9.43], [6.54, 6.491, 7.693], [8.519, 3.264, 5.525], [4.658, 10.242, 10.606], [1.378, 8.434, 12.212], [5.299, 6.483, 8.704], [2.772, 0.63, 7.495], [4.961, 5.715, 14.024], [8.039, 10.107, 11.393], [7.267, 3.893, 7.747], [9.726, 9.904, 8.966], [3.395, 5.534, 13.651], [4.418, 3.445, 8.196], [9.18, 8.419, 6.321], [9.658, 9.838, 5.645], [4.358, 3.107, 6.626], [4.987, 6.878, 5.614], [2.139, 1.494, 8.724], [2.059, 2.74, 13.134], [1.559, 10.446, 6.653], [4.18, 8.549, 12.486], [0.732, 6.16, 6.385], [6.57, 6.749, 6.104], [5.274, 7.998, 9.314], [3.713, 6.039, 6.277], [9.44, 8.628, 7.94], [3.912, 6.239, 7.881], [6.012, 3.048, 10.722], [4.113, 9.149, 9.499], [3.036, 6.303, 12.172], [8.556, 4.02, 8.702], [9.779, 0.637, 7.889], [5.306, 0.175, 13.438], [3.137, 3.95, 13.233], [2.232, 6.563, 5.884], [0.521, 2.68, 10.334], [5.323, 5.309, 9.839], [9.381, 9.407, 12.083], [8.326, 2.724, 9.623], [0.152, 8.77, 11.224], [7.074, 5.351, 5.454], [8.817, 5.601, 9.025], [0.587, 3.503, 12.815], [9.993, 3.36, 6.216], [0.239, 5.121, 10.632], [2.303, 1.717, 11.809], [3.708, 4.437, 5.928], [0.457, 9.843, 10.015], [3.584, 1.677, 6.537], [1.937, 1.964, 14.508], [7.146, 3.866, 6.122], [3.309, 3.388, 10.322], [2.918, 8.268, 10.203], [8.344, 10.057, 9.812], [2.88, 7.849, 11.798], [5.812, 2.971, 5.892], [7.753, 2.763, 19.625], [0.681, 6.632, 23.493], [7.684, 6.631, 23.486], [4.184, 0.013, 22.016], [5.933, 2.677, 23.116], [7.683, 0.015, 22.017], [5.933, 4.148, 21.723], [9.435, 6.676, 21.53], [9.432, 2.677, 23.123], [5.63, 5.727, 17.735], [4.005, 9.771, 17.748], [9.552, 0.371, 17.823], [0.645, 9.505, 18.341], [5.934, 6.675, 21.53], [9.434, 4.148, 21.732], [4.189, 4.175, 18.095], [0.693, 2.815, 19.755], [7.524, 4.621, 16.068], [7.839, 9.67, 17.835], [7.684, 5.262, 22.013], [7.679, 3.825, 23.543], [9.547, 3.102, 17.797], [0.684, 5.264, 22.019], [7.796, 4.233, 17.992], [2.327, 3.033, 17.779], [4.263, 3.852, 16.141], [0.718, 4.245, 18.341], [2.438, 1.64, 19.437], [2.174, 0.362, 17.846], [2.453, 5.645, 17.84], [2.43, 1.428, 21.534], [2.432, 9.401, 21.732], [9.424, 1.684, 19.427], [0.662, 0.264, 19.935], [4.246, 8.045, 19.224], [0.681, 0.015, 22.019], [5.935, 1.425, 21.533], [5.825, 6.824, 19.4], [2.429, 6.679, 21.535], [0.653, 8.03, 19.736], [4.183, 5.263, 22.014], [7.671, 5.54, 19.758], [4.185, 6.63, 23.489], [6.039, 3.072, 17.95], [9.432, 9.399, 21.727], [4.184, 3.822, 23.541], [4.025, 0.26, 19.83], [5.934, 9.397, 21.726], [5.979, 1.608, 19.407], [7.834, 0.253, 19.851], [4.17, 2.746, 19.574], [0.683, 1.382, 23.494], [4.308, 0.623, 16.274], [9.348, 6.962, 19.323], [2.433, 2.677, 23.119], [0.756, 5.517, 19.9], [7.682, 9.073, 23.544], [0.68, 9.075, 23.544], [9.562, 8.336, 17.736], [4.135, 5.525, 19.9], [2.454, 6.963, 19.402], [2.432, 7.927, 23.12], [4.184, 9.072, 23.543], [0.683, 3.825, 23.546], [7.454, 7.987, 19.025], [7.683, 1.382, 23.493], [5.964, 10.479, 18.189], [4.182, 1.38, 23.488], [2.433, 4.149, 21.73], [9.432, 1.428, 21.536], [5.934, 7.925, 23.116], [9.432, 7.926, 23.116], [5.691, 5.206, 15.753], [3.056, 7.093, 16.323], [6.302, 2.29, 14.906], [9.609, 5.598, 17.907], [3.129, 2.159, 16.034], [9.783, 6.534, 15.358], [2.183, 8.305, 17.682], [6.704, 6.408, 12.103], [4.518, 8.419, 16.325], [8.693, 3.658, 11.809], [9.877, 1.132, 15.133], [2.416, 6.181, 14.753], [7.362, 9.789, 15.953], [5.467, 9.823, 15.272]]}, "structure_after_r2SCAN": {"cell_angstrom": [10.5, 10.5, 29.0], "elements": "Si Si Si Si O Si O O O O O O O O Si O Si O O O O Si Si O Si O Si Si O Si O Si O O Si O O Si Si O Si O O O Si O Si O O O O O O O O Si O O O Si O O O O O O Si O O O Si O O O O Hf Hf Hf O O Hf O Hf O Hf O O Hf O O Hf Hf O O Hf Hf O O Hf Hf O O O O Hf O O Hf O Hf O O Hf O O O O O O O Hf O O O O Hf Hf O O O O O Hf Hf O O O O O O O O Hf Hf Mg Mg Rb O Mg Rb O Rb O O Rb O O Mg", "tags": "10110101010010101001100110010000001010010001110011011111001011010101111012222222211112211112212111111122111221212121221211121121221112221212222211111111111111", "positions_angstrom": [[5.16, 9.759, 12.059], [0.029, 0.477, 6.445], [7.573, 2.637, 11.012], [2.076, 2.262, 10.202], [0.359, 4.674, 5.806], [10.327, 3.733, 11.367], [9.82, 3.483, 7.828], [7.746, 1.19, 11.746], [0.684, 6.24, 8.015], [6.734, 9.226, 11.76], [0.181, 1.954, 5.793], [3.672, 9.9, 8.097], [10.143, 7.51, 10.319], [10.15, 7.222, 5.816], [4.765, 3.747, 9.766], [7.643, 7.976, 5.894], [10.314, 6.158, 9.433], [6.54, 6.491, 7.693], [8.519, 3.264, 5.525], [4.645, 10.235, 10.551], [1.396, 8.422, 12.168], [5.299, 6.483, 8.704], [2.772, 0.63, 7.495], [4.888, 5.654, 13.81], [8.032, 10.101, 11.382], [7.267, 3.893, 7.747], [9.726, 9.904, 8.966], [3.322, 5.458, 13.469], [4.418, 3.445, 8.196], [9.18, 8.419, 6.321], [9.658, 9.838, 5.645], [4.358, 3.107, 6.626], [4.987, 6.878, 5.614], [2.139, 1.494, 8.724], [2.0, 2.668, 13.047], [1.559, 10.446, 6.653], [4.201, 8.46, 12.368], [0.732, 6.16, 6.385], [6.57, 6.749, 6.104], [5.273, 7.998, 9.297], [3.713, 6.039, 6.277], [9.44, 8.628, 7.94], [3.912, 6.239, 7.881], [5.991, 3.035, 10.697], [4.099, 9.132, 9.474], [2.979, 6.23, 11.984], [8.556, 4.02, 8.702], [9.779, 0.637, 7.889], [5.222, 0.158, 13.326], [3.074, 3.872, 13.078], [2.232, 6.563, 5.884], [0.498, 2.724, 10.266], [5.321, 5.309, 9.834], [9.381, 9.408, 12.062], [8.311, 2.71, 9.601], [0.157, 8.778, 11.212], [7.074, 5.351, 5.454], [8.817, 5.601, 9.025], [0.526, 3.44, 12.773], [9.993, 3.36, 6.216], [0.217, 5.144, 10.647], [2.242, 1.658, 11.719], [3.708, 4.437, 5.928], [0.461, 9.851, 10.002], [3.584, 1.677, 6.537], [1.844, 1.86, 14.384], [7.146, 3.866, 6.122], [3.273, 3.408, 10.291], [2.883, 8.257, 10.126], [8.344, 10.064, 9.8], [2.869, 7.796, 11.711], [5.812, 2.971, 5.892], [7.627, 2.689, 19.346], [0.543, 6.541, 23.217], [7.546, 6.541, 23.21], [4.046, -0.078, 21.739], [5.795, 2.587, 22.84], [7.545, -0.076, 21.741], [5.795, 4.057, 21.447], [9.297, 6.586, 21.254], [9.294, 2.586, 22.846], [5.56, 5.612, 17.494], [3.859, 9.67, 17.524], [9.421, 0.282, 17.556], [0.509, 9.419, 18.075], [5.796, 6.585, 21.254], [9.296, 4.058, 21.456], [4.073, 4.088, 17.862], [0.556, 2.744, 19.493], [7.44, 4.504, 15.801], [7.723, 9.568, 17.587], [7.546, 5.172, 21.737], [7.541, 3.734, 23.267], [9.427, 3.013, 17.519], [0.546, 5.174, 21.742], [7.662, 4.154, 17.754], [2.204, 2.956, 17.54], [4.139, 3.782, 15.897], [0.586, 4.16, 18.085], [2.296, 1.553, 19.178], [2.033, 0.283, 17.578], [2.332, 5.564, 17.573], [2.292, 1.338, 21.257], [2.294, 9.31, 21.456], [9.296, 1.601, 19.163], [0.526, 0.188, 19.656], [4.116, 7.945, 18.97], [0.543, -0.076, 21.743], [5.797, 1.334, 21.257], [5.704, 6.742, 19.148], [2.291, 6.589, 21.259], [0.52, 7.959, 19.473], [4.045, 5.173, 21.738], [7.541, 5.455, 19.496], [4.047, 6.539, 23.213], [5.916, 2.958, 17.672], [9.294, 9.309, 21.451], [4.046, 3.732, 23.265], [3.88, 0.161, 19.545], [5.796, 9.307, 21.45], [5.856, 1.502, 19.135], [7.704, 0.176, 19.564], [4.046, 2.642, 19.306], [0.545, 1.292, 23.218], [4.199, 0.522, 16.066], [9.224, 6.87, 19.07], [2.295, 2.586, 22.843], [0.622, 5.449, 19.619], [7.544, 8.983, 23.267], [0.542, 8.984, 23.268], [9.437, 8.233, 17.47], [4.005, 5.433, 19.618], [2.316, 6.877, 19.146], [2.294, 7.837, 22.844], [4.046, 8.981, 23.267], [0.545, 3.734, 23.27], [7.331, 7.895, 18.77], [7.545, 1.292, 23.216], [5.84, 10.357, 17.938], [4.044, 1.29, 23.212], [2.295, 4.059, 21.454], [9.294, 1.338, 21.26], [5.796, 7.835, 22.84], [9.294, 7.836, 22.84], [5.603, 5.105, 15.534], [2.946, 6.995, 16.11], [6.208, 2.152, 14.864], [9.472, 5.509, 17.649], [3.029, 2.048, 15.88], [9.678, 6.515, 15.16], [2.054, 8.22, 17.429], [6.75, 6.384, 12.124], [4.416, 8.306, 16.114], [8.663, 3.674, 11.761], [9.711, 1.487, 15.083], [2.312, 6.12, 14.522], [7.273, 9.676, 15.699], [5.371, 9.717, 15.113]]}, "run_times": ["melt and quench of 2 cells with the learned potential PET-MAD, 64 runs (158 atoms): 4,064 to 5,571 s each on 4 vCPUs (AMD EPYC).", "r²SCAN relaxation, 126 runs (158 atoms): 115 to 1,168 s each on 16 vCPUs (AMD EPYC, Intel Xeon).", "HSE06 single point, 4 runs (158 atoms): 514 to 966 s each on 16 vCPUs (AMD EPYC, Intel Xeon)."]}